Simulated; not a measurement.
{"formula": "Gd2Ti2O5S2", "space_group": "I4/mmm", "property": "magnetic ground state among collinear orders", "method": {"name": "r²SCAN", "program": "dft", "known_error": "On compounds whose moments are Gd's in our tests, it told rightly whether a magnet has a net moment or is an antiferromagnet in 74 of 88, and gave a net moment to 14 of the 68 antiferromagnets. Its competing phases and elements may have used any of our builds. Put on one zero, their energies agreed within 0.13 meV per atom in nine of ten, but about one magnetic run in fifty ended in another state."}, "notes": ["The moments are spins alone, and a site's is that within a sphere whose radius is about 0.4 of its atom's shortest bond.", "The gap in r²SCAN is typically 20 to 30% too narrow, by our tests."], "caution": "Some of these results are doubtful; see the notes after them.", "structure": {"cell": {"a": 3.795, "c": 23.057}, "sites": [["Gd", "4e", 0, 0, 0.3339], ["Ti", "4e", 0, 0, 0.0779], ["O", "2a", 0, 0, 0], ["O", "8g", 0, 0.5, 0.098], ["S", "4e", 0, 0, 0.2041]], "relaxed_in": "r²SCAN", "starting_structure": "a calculated one, made by putting other elements into a structure from the Materials Project or the Crystallography Open Database and relaxing it with the learned potential PET-OMat"}, "values": {"magnetic_order": "antiferromagnetic", "kind_of_order_is_decided_in_this_method": true, "net_moment_μB_per_formula_unit": 0.0, "site_moments_μB": {"Gd": [6.91, -6.91]}, "list_of_orders": [{"order": "the ground state's order (spins opposed in half of the Gd–Gd pairs at 3.80 Å, half at 4.71 Å, all at 5.37 Å and all at 7.66 Å)", "energy_meV_per_magnetic_atom": -2.0}, {"order": "spins opposed in half of the Gd–Gd pairs at 3.80 Å, half at 4.71 Å, all at 5.37 Å and none at 7.66 Å", "energy_meV_per_magnetic_atom": -2.0}, {"order": "spins opposed in all of the Gd–Gd pairs at 3.80 Å, half at 4.71 Å, none at 5.37 Å and all at 7.66 Å", "energy_meV_per_magnetic_atom": -1.1}, {"order": "spins opposed in all of the Gd–Gd pairs at 3.80 Å, half at 4.71 Å, none at 5.37 Å and none at 7.66 Å", "energy_meV_per_magnetic_atom": -1.1}, {"order": "parallel spins", "energy_meV_per_magnetic_atom": 0}]}, "ground_state": {"method": "r²SCAN", "program": "dft", "energy_above_hull_meV_per_atom": 0}, "notes_on_the_results": {"notes": ["By their coarse meshes of k-points, the list's energies can be several meV off.", "Spins are opposed in half of the Gd–Gd pairs at 3.80 Å and in half at 4.71 Å. The spins form (101) layers 1.2 to 2.5 Å apart, two up and two down. The pairs that S bridges at over 140° are Gd–S–Gd at 5.37 Å (144°), all opposed.", "This is the lowest state found from eight collinear starts. The list's distances and energies, per Gd, are from rougher runs with fewer k-points, on the structure relaxed from parallel spins. With the full k-points, and relaxed only where that promised a gain, this state lies 2.0 meV per Gd below parallel spins. Relaxing this order promised next to no gain, so its structure is the one to which the parallel start relaxed. The list leaves out further states, from 0.0 up."]}}